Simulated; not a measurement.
{"series": "On bare monoclinic HfO₂(-111), one Hf atom takes one Me₂amd after another", "what_changes": "their number", "about": "These values are gathered from the members' own records, and the series may have further members that aren't given here. A pair of members is compared in the methods that have both. The methods disagree on it if two put it in opposite orders, each by more than any stated margin, and it's otherwise too close to tell if one is within that margin. Signs are counted likewise. A percentage is null where the mean size is within the margin. Agreement between methods doesn't show that they're right.", "quantities": [{"quantity": "the energy to take up the last ligand from its acid, in eV", "methods_and_checks": ["A model of a step in thermal atomic layer etching. Materials and reagents are varied systematically, so this pair needn't be a known or workable etch. Each value is the energy of its equation's right side less the left, so a large positive one is a very unfavourable step. What isn't in square brackets is a gas. Each gas is the one written molecule, though some would condense or form dimers, as those of Al and Ga do strongly. Plane-wave PAW DFT, with no zero-point terms. Learned potentials proposed the structures, r²SCAN+rVV10 converged them, and any other method is a single point on those. RPBE has no dispersion term, so can put a state that dispersion binds, as it does a large adsorbed molecule, far too high. This sort missed our check against whether acetylacetone etches oxide powders continuously, a little or not at all, which tests only an order. Over 9 cases, the energy of an atom's whole removal from one flat face in r²SCAN+rVV10 put 7 of 20 like pairs (35%) in the measured order, where the mark was 75% and chance gives 50%. So these energies alone don't tell which oxides an acid etches. No other acid was tested. Split afterwards, 4 of 6 pairs of one valence were right, but only 3 of the other 14. The likely reason is that these energies lack the entropy of the gas that is used up, and so favour a metal that takes more ligands. With two or more ligands on the atom, one search alone can miss a far lower form. "], "members": [{"member": "1", "note": "[surface] + H(Me₂amd) → [Hf with 1 Me₂amd, 1 H]. Me₂amd is N,N'-dimethylacetamidinate.", "r²SCAN+rVV10": -2.32, "HSE06-D3(BJ)": -2.35, "rev-vdW-DF2": -1.94, "RPBE": -0.49, "ωB97M-V": -2.41}, {"member": "2", "note": "[Hf with 1 Me₂amd, 1 H] + H(Me₂amd) → [Hf with 2 Me₂amd, 2 H]. With 2 Me₂amd, 1 of the surface's own O has changed site. That state's energy includes this, on which the methods can differ much. Me₂amd is N,N'-dimethylacetamidinate. By a learned potential, the surface with 2 Me₂amd on its Hf atom and 2 H on its O atoms is metastable by about 0.6 eV.", "r²SCAN+rVV10": -1.56, "HSE06-D3(BJ)": -1.6, "rev-vdW-DF2": -1.24, "RPBE": 0.67, "ωB97M-V": -1.7}, {"member": "3", "note": "[Hf with 2 Me₂amd, 2 H] + H(Me₂amd) → [Hf with 3 Me₂amd, 3 H]. With 2 Me₂amd, 1 of the surface's own O has changed site. That state's energy includes this, on which the methods can differ much. With 3 Me₂amd, the Hf atom has moved 2.8 Å from its site, and is already partly removed. Me₂amd is N,N'-dimethylacetamidinate. By a learned potential, the surface with 3 Me₂amd on its Hf atom and 3 H on its O atoms is metastable by about 0.7 eV. Its own record lists a doubt.", "r²SCAN+rVV10": -0.04, "HSE06-D3(BJ)": 0.08, "rev-vdW-DF2": 0.0, "RPBE": 0.99, "ωB97M-V": 0.05}], "agreement": {"margin": 0.03, "all methods but RPBE": {"on_each_member's_sign": {"agree": 2, "disagree": 1}, "on_each_pair's_order": {"agree": 3, "disagree": 0}}, "all methods": {"on_each_member's_sign": {"agree": 1, "disagree": 2}, "on_each_pair's_order": {"agree": 3, "disagree": 0}}, "HSE06-D3(BJ) against r²SCAN+rVV10": {"on_each_member's_sign": {"agree": 2, "disagree": 1}, "on_each_pair's_order": {"agree": 3, "disagree": 0}, "mean_difference": 0.0167, "mean_absolute_difference_as_percent_of_the_mean_size": 4.8, "mean_absolute_difference_in_changes_between_members_as_percent_of_their_mean_size": 7.0}, "rev-vdW-DF2 against r²SCAN+rVV10": {"on_each_member's_sign": {"agree": 2, "disagree": 0, "too_close_to_tell": 1}, "on_each_pair's_order": {"agree": 3, "disagree": 0}, "mean_difference": 0.247, "mean_absolute_difference_as_percent_of_the_mean_size": 18.9, "mean_absolute_difference_in_changes_between_members_as_percent_of_their_mean_size": 14.9}, "ωB97M-V against r²SCAN+rVV10": {"on_each_member's_sign": {"agree": 2, "disagree": 1}, "on_each_pair's_order": {"agree": 3, "disagree": 0}, "mean_difference": -0.0467, "mean_absolute_difference_as_percent_of_the_mean_size": 8.2, "mean_absolute_difference_in_changes_between_members_as_percent_of_their_mean_size": 10.1}, "RPBE against r²SCAN+rVV10": {"on_each_member's_sign": {"agree": 1, "disagree": 2}, "on_each_pair's_order": {"agree": 3, "disagree": 0}, "mean_difference": 1.7, "mean_absolute_difference_as_percent_of_the_mean_size": 129.8, "mean_absolute_difference_in_changes_between_members_as_percent_of_their_mean_size": 52.6}}}]}